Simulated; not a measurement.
{"material": "amorphous Al₅₉Ba₁₄Hf₁₄Si₁₃ oxynitride with 48% N", "family": "amorphous high-κ oxides", "design": {"base": "Al", "second": "Si", "second_percent": 13, "third": "Hf", "third_percent": 14, "fourth": "Ba", "fourth_percent": 14, "nitrogen": 48}, "nominal_atomic_percent": {"Al": 26.08, "Ba": 6.19, "Hf": 6.19, "N": 26.78, "O": 29.01, "Si": 5.75}, "method": "One cell of this glass, which learned potentials quenched from the melt and DFT then relaxed. One cell's values scatter about the glass's. Springs kept the hot anions from pairing. So fast a quench leaves more disorder than a real glass has, and the composition may really crystallise or unmix. VASP then calculated the cells in r²SCAN+rVV10 at one k-point, without spin. A cell counts as relaxed if no force is over 0.15 eV/Å. A learned potential proposes how the ions follow a strain or a field, and directions in which it slides are pinned. That can leave one cell's modulus a fifth too high. The moduli are Voigt's averages, an upper bound. Neighbours are counted within 1.32 times the cation's usual distance to its three nearest anions, and their means are over the cations. The mean bond length averages each kind of bond's median. The formation energy is from the elements' crystals and molecules, whose runs had their own cutoff and k-meshes, with no correction. The electrons' responses are plain r²SCAN's. The spectrum is of independent electrons on a finer mesh, with the empty bands raised by HSE06's shift. Tauc's line is fitted where α is 30,000 to 200,000 per cm, and no gap is given where it ends well below the cells' lowest transitions. The index is at 633 nm, from ε∞ in a finite field, with that spectrum's dispersion.", "check_against_measurements": {"summary": "Against measurements on dense films and bulk glasses of oxides and oxynitrides, this method's mean error, and its root-mean-square error in a change, were: density 1% low and 5% (45 cases); Young's modulus 18% low and 21% (29 cases); index 1% high and 3% (34 cases); dielectric constant κ 3% low and 37% (76 cases); Tauc gap 13% low and 23% (31 cases, and 1 with no value). Over amorphous materials of all sorts, they were 1% high and 2% for 50 bond lengths, and 1% high and 13% for 53 coordination numbers. No formation energy or thermal conductivity was compared.", "properties": {"density": {"bar": "met", "least_change_taken_as_resolved": "12%"}, "Young's modulus": {"bar": "missed, with an error in a change of 21% (23% among films), against a bar of 11% and 64% for predicting no change", "least_change_taken_as_resolved": "26%"}, "refractive index": {"bar": "missed, with an error in a change of 4.1% among films, against a bar of 3.5% and 19% for predicting no change", "least_change_taken_as_resolved": "7%"}, "dielectric constant κ": {"bar": "missed, with an error in a change of 37% (45% among films), against a bar of 15% and 90% for predicting no change", "least_change_taken_as_resolved": "57%"}, "Tauc gap": {"bar": "missed, with an error in a change of 23%, against a bar of 9% and 39% for predicting no change", "least_change_taken_as_resolved": "26%"}, "mean bond length": {"bar": "missed, with an error in a change of 2.7% among films, against a bar of 2% and 22% for predicting no change", "least_change_taken_as_resolved": "4%"}, "mean coordination number": {"bar": "missed, with an error in a change of 13% (15% among films), against a bar of 10% and 69% for predicting no change", "least_change_taken_as_resolved": "17%"}}}, "atoms_in_the_cell": {"Al": 26, "Ba": 6, "Hf": 7, "N": 28, "O": 29, "Si": 6}, "density_g_per_cm3": 4.653, "youngs_modulus_gpa": 135.33, "mean_coordination": 5.022, "mean_bond_length_angstrom": 2.166, "formation_energy_ev_per_atom": -2.256, "static_dielectric_constant": 12.233, "refractive_index": 1.982, "tauc_gap_ev": 3.99, "bulk_modulus_gpa": 115.476, "shear_modulus_gpa": 51.864, "electronic_dielectric_constant": 3.784, "hse06_gap_between_levels_at_gamma_ev": 3.238, "failures": [], "structure_from_the_learned_potential": {"cubic_cell_side_angstrom": 11.071, "positions_angstrom": {"Al": [[2.864, 4.902, 2.075], [9.102, 4.821, 8.146], [1.84, 6.275, 7.213], [6.0, 8.694, 9.555], [2.038, 4.944, 4.706], [9.479, 2.329, 8.158], [0.189, 0.839, 0.297], [8.346, 1.966, 1.188], [6.517, 8.47, 3.581], [7.609, 6.303, 2.675], [10.302, 1.521, 3.151], [8.986, 7.765, 0.222], [6.116, 0.639, 2.804], [5.284, 6.48, 0.889], [3.651, 4.244, 7.842], [3.266, 6.843, 10.316], [0.499, 6.423, 10.004], [10.364, 3.339, 10.95], [10.898, 10.773, 7.37], [4.595, 10.442, 5.253], [7.926, 5.095, 11.037], [5.984, 11.005, 0.256], [1.376, 1.546, 8.579], [8.487, 10.365, 1.976], [10.999, 2.375, 5.516], [6.588, 3.108, 7.061]], "Ba": [[3.33, 9.0, 1.94], [10.084, 8.348, 4.693], [3.298, 1.963, 3.238], [7.965, 0.412, 5.431], [5.145, 2.809, 10.574], [5.466, 5.78, 5.144]], "Hf": [[8.814, 7.603, 8.166], [5.949, 5.894, 9.095], [0.405, 9.29, 9.781], [2.431, 9.718, 6.904], [10.916, 5.813, 2.117], [8.447, 10.601, 9.584], [1.881, 3.99, 10.187]], "N": [[1.291, 4.811, 3.013], [6.11, 5.087, 0.036], [5.868, 7.163, 2.442], [5.485, 4.417, 7.67], [8.029, 5.772, 9.248], [8.748, 6.204, 1.218], [1.772, 7.824, 10.25], [6.378, 7.727, 7.964], [0.58, 10.12, 5.881], [1.407, 10.715, 8.485], [5.682, 8.876, 5.204], [9.773, 9.586, 8.228], [0.749, 1.351, 4.206], [0.308, 4.929, 0.227], [4.955, 7.535, 10.414], [10.16, 7.562, 9.88], [7.313, 2.089, 2.723], [4.213, 10.692, 7.077], [9.583, 9.052, 1.434], [1.272, 5.385, 8.697], [2.898, 10.381, 4.603], [5.787, 10.562, 9.597], [10.879, 1.615, 7.215], [9.72, 6.041, 6.91], [7.764, 0.306, 0.538], [10.25, 1.953, 1.383], [4.838, 0.461, 1.492], [0.832, 2.163, 10.265]], "O": [[2.747, 2.796, 8.477], [0.701, 9.869, 3.175], [3.722, 5.202, 9.474], [8.202, 8.51, 6.328], [7.515, 4.727, 3.511], [0.964, 10.211, 0.727], [9.37, 0.043, 3.3], [0.691, 7.656, 1.984], [6.794, 10.301, 7.308], [3.654, 4.66, 3.739], [5.433, 0.666, 4.42], [6.808, 2.985, 5.29], [3.449, 6.268, 1.067], [2.95, 5.009, 6.378], [7.713, 8.637, 10.244], [7.944, 7.528, 3.875], [8.507, 3.417, 0.169], [10.057, 5.762, 4.079], [10.218, 10.952, 10.369], [9.38, 2.633, 4.395], [8.337, 1.174, 8.626], [0.401, 4.052, 5.622], [10.002, 3.656, 9.159], [6.964, 10.061, 2.874], [1.008, 6.373, 5.572], [2.621, 7.818, 7.274], [5.877, 1.671, 7.808], [8.346, 3.423, 7.302], [3.046, 3.615, 0.841]], "Si": [[6.627, 8.759, 6.623], [10.625, 5.503, 5.578], [0.129, 9.194, 1.803], [1.255, 10.766, 4.486], [5.524, 0.096, 7.99], [7.723, 3.194, 3.947]]}}, "structure_relaxed_by_dft": {"cubic_cell_side_angstrom": 11.068, "positions_angstrom": {"Al": [[2.887, 4.907, 2.091], [9.098, 4.817, 8.151], [1.828, 6.281, 7.212], [6.003, 8.683, 9.529], [2.054, 4.964, 4.71], [9.472, 2.324, 8.152], [0.196, 0.849, 0.297], [8.344, 1.97, 1.189], [6.516, 8.467, 3.563], [7.616, 6.299, 2.661], [10.291, 1.514, 3.153], [8.995, 7.755, 0.204], [6.099, 0.636, 2.812], [5.284, 6.468, 0.883], [3.643, 4.255, 7.849], [3.256, 6.844, 10.314], [0.508, 6.428, 10.013], [10.371, 3.34, 10.945], [10.882, 10.773, 7.384], [4.587, 10.438, 5.253], [7.925, 5.091, 11.032], [5.977, 10.971, 0.268], [1.369, 1.563, 8.573], [8.48, 10.364, 1.964], [10.991, 2.377, 5.525], [6.583, 3.097, 7.061]], "Ba": [[3.3, 8.968, 1.893], [10.099, 8.33, 4.694], [3.251, 1.953, 3.191], [7.988, 0.398, 5.452], [5.175, 2.784, 10.574], [5.527, 5.751, 5.143]], "Hf": [[8.803, 7.598, 8.159], [5.938, 5.884, 9.094], [0.409, 9.301, 9.791], [2.418, 9.749, 6.898], [10.916, 5.815, 2.118], [8.444, 10.595, 9.585], [1.909, 3.997, 10.209]], "N": [[1.313, 4.832, 3.013], [6.112, 5.076, 0.033], [5.872, 7.155, 2.434], [5.483, 4.412, 7.672], [8.025, 5.773, 9.251], [8.761, 6.199, 1.209], [1.764, 7.836, 10.316], [6.373, 7.715, 7.949], [0.535, 10.119, 5.88], [1.398, 10.728, 8.484], [5.689, 8.88, 5.183], [9.774, 9.573, 8.243], [0.735, 1.355, 4.218], [0.32, 4.929, 0.228], [4.955, 7.534, 10.41], [10.164, 7.558, 9.859], [7.304, 2.074, 2.722], [4.216, 10.681, 7.076], [9.583, 9.062, 1.398], [1.306, 5.404, 8.714], [2.877, 10.377, 4.628], [5.799, 10.551, 9.597], [10.89, 1.62, 7.226], [9.706, 6.032, 6.901], [7.755, 0.315, 0.525], [10.25, 1.962, 1.385], [4.82, 0.448, 1.488], [0.842, 2.171, 10.27]], "O": [[2.748, 2.806, 8.478], [0.694, 9.892, 3.173], [3.745, 5.196, 9.479], [8.208, 8.511, 6.323], [7.515, 4.722, 3.496], [0.965, 10.223, 0.728], [9.362, 0.034, 3.294], [0.683, 7.666, 2.014], [6.786, 10.282, 7.303], [3.67, 4.667, 3.754], [5.432, 0.659, 4.424], [6.803, 2.988, 5.291], [3.453, 6.256, 1.063], [2.951, 5.028, 6.384], [7.715, 8.627, 10.217], [7.952, 7.534, 3.854], [8.509, 3.414, 0.169], [10.048, 5.734, 4.062], [10.218, 10.979, 10.357], [9.366, 2.634, 4.388], [8.335, 1.146, 8.576], [0.407, 4.048, 5.618], [9.991, 3.649, 9.165], [6.953, 10.054, 2.847], [1.001, 6.373, 5.566], [2.556, 7.85, 7.29], [5.873, 1.667, 7.813], [8.335, 3.428, 7.308], [3.067, 3.613, 0.857]], "Si": [[6.621, 8.744, 6.603], [10.615, 5.489, 5.571], [0.122, 9.205, 1.807], [1.236, 10.771, 4.501], [5.523, 0.087, 7.992], [7.714, 3.184, 3.939]]}}, "run_times": ["melt and quench on the learned potential PET-MAD-S 1.6 (with VASP's single points, to correct its pressure), 6 runs (99 to 102 atoms): 6,360 to 7,064 s each on 4 vCPUs (AMD EPYC).", "r²SCAN+rVV10 relaxation in VASP, 6 runs (99 to 102 atoms): 376 to 716 s each on 16 vCPUs (AMD EPYC).", "r²SCAN response to a field in VASP, 4 runs (99 to 102 atoms): 1,175 to 1,687 s each on 16 vCPUs (AMD EPYC).", "r²SCAN+rVV10 force constants in VASP, 4 runs (99 to 102 atoms): 729 to 962 s each on 16 vCPUs (AMD EPYC).", "r²SCAN+rVV10 elastic constants in VASP, 6 runs (99 to 102 atoms): 966 to 1,246 s each on 16 vCPUs (AMD EPYC).", "HSE06 levels in VASP, 4 runs (99 to 102 atoms): 131 to 273 s each on 16 vCPUs (AMD EPYC, Intel Xeon).", "r²SCAN optical spectrum in VASP, 4 runs (99 to 102 atoms): 446 to 663 s each on 16 vCPUs (AMD EPYC, Intel Xeon)."]}